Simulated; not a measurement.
{"material": "W(110) on ZrSi(210) (FeB structure)", "family": "metal films on silicides and a germanide", "design": {"metal": "W(110)", "substrate": "ZrSi(210)"}, "interface": "W(110) on ZrSi(210) (FeB structure)", "metal_structure": "bcc", "model": "A clean film on a clean face, at 0 K. It is strained to a common cell with at least six of its atoms to a layer, and never to a smaller one or a multiple of that, even where the two lattices match, so it usually meets the face at many different sites. The work of adhesion is the work to part them, or twice the metal's surface energy if that is less. The contact angle follows from it by the Young–Dupré equation.", "method": "r²SCAN+rVV10 with PAW at 450 eV, in the DFT code. The learned potential PET-MAD searched for the face's reconstruction and the film's placing, and DFT relaxed the lowest that it found, with the ceramic's lower half held and the film's outer layers rigid. There is no dipole correction. Each material's crystal and surface energy, and an insulator's band edges, were calculated once beforehand, and aren't among this design's timed runs.", "check_against_measurements": {"summary": "No measurement of wetting was found for these crystals, so the values are unchecked. On insulating oxides and halides, the same method's changes were 0.73 J/m² off, against 0.84 for predicting none.", "properties": {}}, "work_of_adhesion_J_per_m2": 4.12, "work_to_part_J_per_m2": 4.12, "work_to_part_before_sides_relax_J_per_m2": 4.87, "work_to_part_by_PET_MAD_J_per_m2": 3.69, "given_back_as_sides_relax_J_per_m2": {"film": 0.24, "ceramic": 0.51}, "contact_angle_degrees": 87, "metal_surface_energy_J_per_m2": 3.91, "ceramic_surface_energy_mean_of_both_faces_J_per_m2": 1.79, "first_layer_above_highest_ceramic_atom_angstrom": 1.9, "first_layer_to_nearest_ceramic_atom": {"W–Si": {"least_angstrom": 2.44, "mean_angstrom": 2.63, "film_atoms": 15, "film_atoms_near_the_least": 14, "near_means_within_angstrom": 0.35}, "W–Zr": {"least_angstrom": 2.73, "mean_angstrom": 2.99, "film_atoms": 15, "film_atoms_near_the_least": 10, "near_means_within_angstrom": 0.35}}, "in_the_top_angstrom_of_a_cell_of_the_bare_face": "4 Si and 4 Zr", "area_angstrom2": 109.4, "film_principal_strains": [0.0402, -0.008], "angle_as_laid_between_film_shortest_in_plane_bond_and_face_shortest_repeat_degrees": 29.0, "k_mesh": [5, 2, 1], "crystals": ["ZrSi is indexed in Pnma, with a = 6.993 Å, b = 3.785 Å, c = 5.306 Å, as DFT relaxed it. It started from the Materials Project's entry mp-893, which PET-MAD relaxed first."], "structure_relaxed_by_PET_MAD": {"cell_angstrom": [[0.0, 5.306, 0.0], [-20.613, 0.0, 0.0], [0.0, 0.0, 28.387]], "elements": ["Si", "Si", "Si", "Si", "Zr", "Zr", "Zr", "Zr", "Zr", "Zr", "Zr", "Zr", "Si", "Si", "Si", "Si", "Si", "Si", "Si", "Si", "Zr", "Zr", "Zr", "Zr", "Zr", "Zr", "Zr", "Zr", "Si", "Si", "Si", "Si", "Si", "Si", "Si", "Si", "Zr", "Zr", "Zr", "Zr", "Zr", "Zr", "Zr", "Zr", "Si", "Si", "Si", "Si", "Si", "Si", "Si", "Si", "Zr", "Zr", "Zr", "Zr", "Zr", "Zr", "Zr", "Zr", "Si", "Si", "Si", "Si", "W", "W", "W", "W", "W", "W", "W", "W", "W", "W", "W", "W", "W", "W", "W", "W", "W", "W", "W", "W", "W", "W", "W", "W", "W", "W", "W", "W", "W", "W", "W", "W", "W", "W", "W", "W", "W", "W", "W", "W", "W", "W", "W", "W", "W", "W", "W", "W", "W", "W", "W", "W", "W", "W", "W", "W", "W", "W", "W", "W"], "positions_angstrom": [[-3.272, 1.898, 5.5], [-13.578, 1.898, 5.5], [-8.425, 0.754, 5.5], [-18.731, 0.754, 5.5], [-0.593, 2.005, 5.85], [-10.899, 2.005, 5.85], [-5.746, 0.648, 5.85], [-16.052, 0.648, 5.85], [-2.663, 4.64, 6.326], [-12.97, 4.64, 6.326], [-7.816, 3.319, 6.326], [-18.122, 3.319, 6.326], [-5.083, 3.349, 6.205], [-15.389, 3.349, 6.205], [-10.236, 4.609, 6.206], [-20.542, 4.609, 6.206], [-6.059, 1.963, 8.141], [-16.365, 1.963, 8.141], [-0.906, 0.69, 8.142], [-11.212, 0.69, 8.142], [-3.336, 1.999, 8.307], [-13.642, 1.999, 8.307], [-8.488, 0.654, 8.307], [-18.795, 0.654, 8.307], [-5.422, 4.644, 8.825], [-15.728, 4.644, 8.825], [-0.268, 3.316, 8.825], [-10.575, 3.316, 8.825], [-7.848, 3.38, 8.988], [-18.154, 3.38, 8.988], [-2.694, 4.579, 8.988], [-13.001, 4.579, 8.988], [-8.78, 1.954, 10.723], [-19.064, 1.838, 10.726], [-3.628, 0.703, 10.735], [-13.919, 0.825, 10.749], [-6.058, 2.003, 10.865], [-16.363, 2.03, 10.931], [-0.907, 0.561, 10.859], [-11.21, 0.731, 10.876], [-8.12, 4.68, 11.414], [-18.462, 4.547, 11.43], [-2.977, 3.262, 11.473], [-13.258, 3.445, 11.481], [-0.248, 3.212, 11.51], [-10.539, 3.378, 11.516], [-5.39, 4.593, 11.516], [-15.707, 4.717, 11.508], [-6.315, 0.704, 13.269], [-16.56, 1.066, 14.267], [-1.242, 1.825, 13.296], [-11.445, 2.053, 14.09], [-8.715, 2.118, 13.523], [-19.179, 1.697, 13.461], [-3.648, 0.482, 13.588], [-13.937, 1.112, 13.534], [-0.689, 4.483, 13.787], [-10.731, 4.751, 13.729], [-5.758, 3.257, 13.811], [-16.018, 3.659, 13.868], [-3.067, 3.16, 14.318], [-13.297, 3.943, 14.174], [-8.098, 4.802, 14.181], [-18.65, 4.301, 14.199], [-4.967, 4.051, 16.293], [-3.689, 1.624, 16.273], [-2.272, 4.476, 16.314], [-7.789, 3.514, 16.252], [-6.43, 1.083, 15.993], [-10.546, 3.185, 16.249], [-9.24, 0.74, 16.181], [-13.303, 2.743, 16.283], [-11.98, 0.345, 16.195], [-15.988, 2.463, 16.365], [-14.706, 5.266, 16.164], [-18.709, 2.412, 16.163], [-17.418, 5.096, 16.289], [-21.542, 1.976, 15.983], [-20.128, 4.904, 16.269], [-4.366, 5.422, 18.453], [-2.954, 2.949, 18.454], [-1.587, 0.513, 18.448], [-7.109, 5.025, 18.397], [-5.742, 2.547, 18.432], [-9.853, 4.653, 18.422], [-8.467, 2.159, 18.434], [-12.604, 4.286, 18.44], [-11.216, 1.811, 18.446], [-15.336, 3.962, 18.461], [-13.956, 1.438, 18.464], [-18.101, 3.647, 18.446], [-16.713, 1.145, 18.488], [-20.838, 3.307, 18.405], [-19.472, 0.858, 18.444], [-5.036, 3.976, 20.652], [-3.662, 1.5, 20.652], [-2.288, 4.33, 20.652], [-7.784, 3.622, 20.652], [-6.41, 1.146, 20.652], [-10.533, 3.268, 20.652], [-9.159, 0.792, 20.652], [-13.281, 2.914, 20.652], [-11.907, 0.438, 20.652], [-16.03, 2.561, 20.652], [-14.655, 5.391, 20.652], [-18.778, 2.207, 20.652], [-17.404, 5.037, 20.652], [-21.526, 1.853, 20.652], [-20.152, 4.683, 20.652], [-4.349, 5.391, 22.887], [-2.975, 2.915, 22.887], [-1.601, 0.438, 22.887], [-7.097, 5.037, 22.887], [-5.723, 2.561, 22.887], [-9.846, 4.683, 22.887], [-8.472, 2.207, 22.887], [-12.594, 4.33, 22.887], [-11.22, 1.853, 22.887], [-15.342, 3.976, 22.887], [-13.968, 1.5, 22.887], [-18.091, 3.622, 22.887], [-16.717, 1.146, 22.887], [-20.839, 3.268, 22.887], [-19.465, 0.792, 22.887]]}, "structure_relaxed_by_DFT": {"cell_angstrom": [[0.0, 5.306, 0.0], [-20.613, 0.0, 0.0], [0.0, 0.0, 28.387]], "elements": ["Si", "Si", "Si", "Si", "Zr", "Zr", "Zr", "Zr", "Zr", "Zr", "Zr", "Zr", "Si", "Si", "Si", "Si", "Si", "Si", "Si", "Si", "Zr", "Zr", "Zr", "Zr", "Zr", "Zr", "Zr", "Zr", "Si", "Si", "Si", "Si", "Si", "Si", "Si", "Si", "Zr", "Zr", "Zr", "Zr", "Zr", "Zr", "Zr", "Zr", "Si", "Si", "Si", "Si", "Si", "Si", "Si", "Si", "Zr", "Zr", "Zr", "Zr", "Zr", "Zr", "Zr", "Zr", "Si", "Si", "Si", "Si", "W", "W", "W", "W", "W", "W", "W", "W", "W", "W", "W", "W", "W", "W", "W", "W", "W", "W", "W", "W", "W", "W", "W", "W", "W", "W", "W", "W", "W", "W", "W", "W", "W", "W", "W", "W", "W", "W", "W", "W", "W", "W", "W", "W", "W", "W", "W", "W", "W", "W", "W", "W", "W", "W", "W", "W", "W", "W", "W", "W"], "positions_angstrom": [[-3.272, 1.898, 5.5], [-13.578, 1.898, 5.5], [-8.425, 0.754, 5.5], [-18.731, 0.754, 5.5], [-0.593, 2.005, 5.85], [-10.899, 2.005, 5.85], [-5.746, 0.648, 5.85], [-16.052, 0.648, 5.85], [-2.663, 4.64, 6.326], [-12.97, 4.64, 6.326], [-7.816, 3.319, 6.326], [-18.122, 3.319, 6.326], [-5.083, 3.349, 6.205], [-15.389, 3.349, 6.205], [-10.236, 4.609, 6.206], [-20.542, 4.609, 6.206], [-6.059, 1.963, 8.141], [-16.365, 1.963, 8.141], [-0.906, 0.69, 8.142], [-11.212, 0.69, 8.142], [-3.336, 1.999, 8.307], [-13.642, 1.999, 8.307], [-8.488, 0.654, 8.307], [-18.795, 0.654, 8.307], [-5.422, 4.644, 8.825], [-15.728, 4.644, 8.825], [-0.268, 3.316, 8.825], [-10.575, 3.316, 8.825], [-7.848, 3.38, 8.988], [-18.154, 3.38, 8.988], [-2.694, 4.579, 8.988], [-13.001, 4.579, 8.988], [-8.811, 1.959, 10.722], [-19.097, 1.828, 10.723], [-3.648, 0.706, 10.734], [-13.939, 0.842, 10.756], [-6.09, 1.997, 10.874], [-16.41, 2.007, 10.996], [-0.94, 0.554, 10.868], [-11.24, 0.761, 10.892], [-8.159, 4.687, 11.39], [-18.514, 4.543, 11.412], [-3.021, 3.266, 11.447], [-13.306, 3.463, 11.449], [-0.297, 3.202, 11.513], [-10.585, 3.403, 11.498], [-5.43, 4.578, 11.513], [-15.746, 4.71, 11.5], [-6.37, 0.709, 13.264], [-16.632, 1.12, 14.215], [-1.321, 1.803, 13.293], [-11.449, 1.999, 14.125], [-8.77, 2.118, 13.499], [-19.26, 1.671, 13.448], [-3.719, 0.475, 13.569], [-13.968, 1.155, 13.536], [-0.747, 4.464, 13.773], [-10.756, 4.74, 13.712], [-5.835, 3.254, 13.794], [-16.031, 3.7, 13.868], [-3.149, 3.164, 14.297], [-13.311, 3.995, 14.153], [-8.142, 4.795, 14.153], [-18.69, 4.267, 14.187], [-4.996, 4.073, 16.255], [-3.72, 1.618, 16.262], [-2.293, 4.459, 16.285], [-7.842, 3.523, 16.24], [-6.468, 1.111, 16.002], [-10.588, 3.183, 16.23], [-9.278, 0.735, 16.164], [-13.342, 2.763, 16.255], [-12.006, 0.346, 16.186], [-16.029, 2.469, 16.33], [-14.738, 5.277, 16.154], [-18.761, 2.4, 16.151], [-17.44, 5.105, 16.266], [-21.581, 1.956, 15.989], [-20.161, 4.895, 16.24], [-4.4, 5.428, 18.414], [-2.994, 2.955, 18.41], [-1.62, 0.517, 18.404], [-7.133, 5.036, 18.354], [-5.777, 2.562, 18.382], [-9.887, 4.662, 18.395], [-8.503, 2.164, 18.392], [-12.64, 4.296, 18.4], [-11.256, 1.813, 18.402], [-15.372, 3.973, 18.421], [-14.001, 1.446, 18.421], [-18.118, 3.647, 18.414], [-16.744, 1.149, 18.447], [-20.867, 3.31, 18.362], [-19.505, 0.864, 18.388], [-5.068, 3.979, 20.61], [-3.694, 1.503, 20.61], [-2.32, 4.333, 20.61], [-7.816, 3.626, 20.61], [-6.442, 1.149, 20.61], [-10.565, 3.272, 20.61], [-9.19, 0.796, 20.61], [-13.313, 2.918, 20.61], [-11.939, 0.442, 20.61], [-16.061, 2.564, 20.61], [-14.687, 5.394, 20.61], [-18.81, 2.211, 20.61], [-17.436, 5.041, 20.61], [-21.558, 1.857, 20.61], [-20.184, 4.687, 20.61], [-4.381, 5.394, 22.845], [-3.007, 2.918, 22.845], [-1.632, 0.442, 22.845], [-7.129, 5.041, 22.845], [-5.755, 2.564, 22.845], [-9.878, 4.687, 22.845], [-8.503, 2.211, 22.845], [-12.626, 4.333, 22.845], [-11.252, 1.857, 22.845], [-15.374, 3.979, 22.845], [-14.0, 1.503, 22.845], [-18.123, 3.626, 22.845], [-16.748, 1.149, 22.845], [-20.871, 3.272, 22.845], [-19.497, 0.796, 22.845]]}, "notes_on_the_results": {"warnings": ["The ceramic itself would cleave for less than the work of adhesion, at 3.58 J/m²."]}, "run_times": ["search of a film's placings with PET-MAD (124 atoms): 94 s on 16 vCPUs (AMD EPYC).", "r²SCAN+rVV10 relaxation of a slab, 5 runs (60 to 124 atoms): 165 to 423 s each on 16 vCPUs (AMD EPYC, Intel Xeon)."]}